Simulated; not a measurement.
{"material": "amorphous Ta₈₈Zr₁₂ oxide", "nominal_atomic_percent": {"O": 70.93, "Ta": 25.58, "Zr": 3.49}, "how_its_cells_were_made": "The learned potential PET-MAD-S 1.6 cooled 6 melts of about 102 atoms (starting temperature 4200 to 4500 K) at 91 to 98 K/ps, with its pressure corrected to DFT's, to 45% of their starting temperature, and then to 300 K in a few ps. VASP, in r²SCAN+rVV10 without spin, then relaxed each glass's atoms and volume at 0 K. Springs kept the hot anions from pairing. So fast a quench leaves more disorder than a real glass has, and the composition may really crystallise or unmix.", "cell": "Number 1 of 6. One cell's values scatter about the glass's.", "atoms_in_the_cell": {"O": 71, "Ta": 26, "Zr": 3}, "structure": {"method": "A learned potential's quench, last relaxed in r²SCAN+rVV10 by our DFT code.", "cubic_cell_side_angstrom": 11.253, "positions_angstrom": {"O": [[1.51, 1.81, 6.91], [8.55, 7.79, 2.36], [7.47, 5.79, 4.16], [4.56, 1.92, 6.36], [8.51, 2.28, 2.56], [10.25, 9.0, 10.23], [4.05, 4.07, 8.29], [2.45, 0.47, 0.18], [9.66, 6.86, 0.09], [0.36, 8.89, 3.65], [11.01, 6.34, 4.6], [0.36, 10.77, 1.45], [10.58, 11.18, 4.67], [3.93, 6.87, 6.29], [1.49, 10.5, 9.0], [6.44, 8.07, 5.66], [0.86, 8.81, 6.39], [2.8, 2.29, 2.32], [9.66, 9.88, 7.01], [3.72, 5.1, 1.32], [0.24, 7.61, 1.7], [6.4, 5.27, 8.77], [7.86, 0.55, 4.77], [3.35, 1.45, 8.8], [4.02, 9.36, 4.8], [4.56, 9.99, 9.79], [0.77, 7.54, 9.02], [8.62, 10.65, 2.41], [0.93, 2.64, 0.35], [6.9, 9.19, 0.22], [3.24, 6.54, 8.69], [2.81, 4.1, 5.83], [5.0, 11.05, 1.52], [4.66, 7.53, 11.0], [7.3, 9.42, 8.93], [0.54, 4.02, 3.51], [5.68, 2.84, 1.19], [2.4, 10.97, 2.84], [7.07, 1.33, 7.5], [2.49, 5.88, 4.0], [7.3, 6.98, 10.27], [9.22, 3.76, 4.46], [9.02, 7.45, 8.23], [5.05, 0.6, 4.19], [7.54, 4.84, 0.86], [9.32, 8.34, 4.66], [6.15, 9.54, 3.1], [1.04, 3.75, 8.87], [3.32, 9.07, 7.5], [5.53, 7.71, 8.17], [1.63, 8.7, 0.17], [8.37, 4.95, 7.04], [10.33, 2.39, 9.35], [9.82, 3.5, 0.74], [5.68, 10.59, 6.57], [5.64, 5.09, 6.16], [4.79, 4.02, 3.74], [9.62, 1.91, 7.04], [7.74, 2.77, 9.87], [0.61, 5.59, 10.96], [6.29, 7.07, 1.76], [9.04, 11.25, 9.34], [1.38, 6.23, 6.59], [7.38, 0.79, 0.51], [10.96, 1.73, 2.68], [4.94, 6.83, 3.72], [3.29, 8.69, 2.26], [9.79, 5.56, 2.45], [11.18, 4.04, 6.3], [9.6, 4.88, 9.57], [6.74, 2.84, 5.2]], "Ta": [[10.67, 9.46, 5.46], [1.34, 1.24, 1.57], [4.26, 10.48, 3.25], [10.11, 3.69, 2.74], [4.22, 3.48, 2.07], [0.03, 2.71, 7.56], [6.25, 1.05, 5.79], [4.82, 5.77, 7.88], [11.18, 3.9, 10.49], [0.16, 7.55, 10.83], [5.79, 8.58, 9.88], [4.9, 8.92, 6.42], [7.68, 4.43, 5.37], [2.95, 11.11, 9.72], [3.25, 2.69, 7.32], [10.28, 7.31, 3.19], [1.4, 9.31, 2.0], [6.83, 10.55, 1.43], [2.03, 7.62, 7.64], [1.09, 5.05, 5.12], [8.57, 1.61, 8.64], [8.26, 5.84, 8.76], [9.24, 0.71, 3.51], [4.16, 5.54, 4.83], [9.13, 9.37, 8.76], [7.94, 6.62, 0.79]], "Zr": [[4.3, 7.02, 1.6], [7.69, 2.81, 0.61], [6.93, 7.73, 3.8]]}}, "density": {"method": "The volume that VASP's r²SCAN+rVV10 gave after the learned potential's quench.", "known_error": "It was 4% from the measured density (root mean square) in 45 oxide glasses and dense films.", "g_per_cm3": 7.13}, "thermal_conductivity": {"method": "Calculated by the harmonic theory of Allen and Feldman, in r²SCAN+rVV10 without spin, by our plane-wave PAW DFT code. That relaxed the cell's atoms again at its volume, to 0.003 eV/Å, and found its force constants by perturbation theory, at 500 eV and Γ. They were interpolated to 4×4×4 wavevectors, with the long-ranged forces of the Born charges. A mode's diffusivity sums its couplings to the others by the heat flux, and we gave that sum's delta function a Gaussian's standard deviation of 1.1 meV, which is four spacings of the lower half of the modes. The modes have Bose–Einstein statistics, and the structure is frozen at every temperature. Anharmonicity, the long free paths of sound waves, any electrons' heat and a film's interfaces are left out.", "known_error": "It usually reads low, and it failed its check on films. For about 55 bulk oxide glasses at room temperature, it gave a median 0.8 of the measured value, and 0.65 to 1.1 for eight in ten. About a quarter of those were measured as diffusivities, which we multiplied by our own heat capacities. For 19 oxide and nitride films the median was 0.8 too, but that range was 0.5 to 1.6, and it predicted the changes between one laboratory's films no better than assuming none. In–Zn and In–Ga–Zn oxides read 0.45 to 0.75, and no oxide of Hf or Zr could be checked. Other temperatures are nearly unchecked, and the cold values can be much lower still, as Si₃N₄'s was at 100 K.", "cautions": ["Some of these results are doubtful; see the notes after them."], "at_300_k_w_per_m_k": 0.681, "along_x_y_and_z_at_300_k_w_per_m_k": [0.623, 0.752, 0.67], "by_temperature_w_per_m_k": {"100 K": 0.37, "150 K": 0.488, "200 K": 0.572, "250 K": 0.634, "300 K": 0.681, "400 K": 0.745, "500 K": 0.782, "600 K": 0.806}, "notes_on_the_results": {"cautions": ["In this cell, some interpolated modes away from Γ are imaginary, and are left out.", "In this cell, halving or doubling the Gaussian changes the value at 100 K by 10%."]}}, "dielectric_response": {"method": "Perturbation theory in r²SCAN+rVV10 by our DFT code, on a shifted 2×2×2 mesh, with the ions' part from the harmonic modes at Γ. One soft mode can dominate that part in a cell.", "known_error": "These weren't themselves checked against measurements. In 356 oxide cells both constants were a median 2% above those of a method in VASP, whose static constant erred by about 25% against measured oxides. That one was 1.6 to 1.8 times too high for five of nine films with much La or Zr, and only 0.4 to 0.6 of the four highest measured constants, those of Nb₂O₅, SrTa₂O₆, LaLuO₃ and a bismuth borate.", "electronic_dielectric_constant": 4.24, "static_dielectric_constant": 19.8, "mean_born_charges_e": {"O": -2.51, "Ta": 6.22, "Zr": 5.59}}, "run_times": ["r²SCAN+rVV10 relaxation, perturbation theory with a field and Allen–Feldman sums in our DFT code (100 atoms): 616 s on 16 vCPUs (AMD EPYC)."]}